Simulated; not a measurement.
{"formula": "Ti5Ge2Sb", "space_group": "I4/mcm", "property": "plasma frequency and Fermi velocity", "method": {"name": "r²SCAN", "program": "The DFT code and BoltzTraP2 26.3.1", "known_error": "In our tests on 28 metals, its plasma frequencies missed the measured ones by 13% in the median and were mostly too high, most of all in the magnets Fe and FeSn, at 1.7 and 2.6 times the measured."}, "notes": ["BoltzTraP2 interpolated the bands from 1221 irreducible k-points. The sums over the Fermi surface are at 300 K, without spin–orbit coupling. The plasma frequency is Drude's, unscreened. All electrons are taken to have one mean free path λ, which isn't calculated. Correlations that make electrons heavier are left out."], "structure": {"cell": {"a": 6.707, "c": 12.012}, "sites": [["Ti", "4c", 0, 0, 0], ["Ti", "16l", 0.1587, 0.6587, 0.1482], ["Ge", "8h", 0.3603, 0.8603, 0], ["Sb", "4a", 0, 0, 0.25]], "relaxed_in": "r²SCAN", "starting_structure": "a calculated one from the Alexandria database"}, "values": {"plasma_frequency_eV": 2.44, "rms_fermi_velocity_1e5_m_per_s": 1.97, "resistivity_times_mean_free_path_1e-16_ohm_m2": 17.6, "lowest_plasma_frequency_eV": 2.29, "highest_plasma_frequency_eV": 2.51, "resistivity_times_mean_free_path_along_best_axis_1e-16_ohm_m2": 16.8, "resistivity_times_mean_free_path_along_worst_axis_1e-16_ohm_m2": 19.6}, "ground_state": {"method": "r²SCAN", "program": "dft", "energy_above_hull_meV_per_atom": 26, "magnetic_order": "none"}, "notes_on_the_results": {"notes": ["The plasma frequency is 2.51 eV in the ab plane and 2.29 along c, with a root mean square of 2.44. On their own k-mesh, these sums have 1.00 states per eV and atom at the Fermi level.", "The resistivity times λ is 16.8 × 10⁻¹⁶ Ω m² in the ab plane and 19.6 along c, with a harmonic mean of 17.6."]}, "run_times": {"this_property": ["r²SCAN single point with band energies, 9 runs (16 atoms, 200 k-points): from 9 s (bands at 38 k-points) to 71 s (bands at 1,221 k-points) on 16 vCPUs (AMD EPYC), summing to 4.8 min.", "BoltzTraP2, band interpolation and Boltzmann transport, 5 runs (16 atoms, 11 bands): from 4 s (183 irreducible k-points) to 14 s (1,221 irreducible k-points) on 4 vCPUs (Intel Xeon), summing to 35 s.", "Together these used 80 vCPU-minutes."]}}